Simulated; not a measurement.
{"formula": "RbPbCrCl6", "space_group": "P312", "property": "orbital make-up of the electronic states", "method": {"name": "r²SCAN+U+rVV10 (U = 1 eV on Cr), with Löwdin's projections of the states", "program": "our DFT code", "known_error": "In our tests on eleven compounds of Cr to Ni, VASP's U, which acts on other orbitals than our DFT code's, gave the d states 1 to 9 points more of the valence edge, in one made the lowest empty state another band's, and moved the d states' centre up by up to 0.4 eV and the anion's p down by up to 0.6 in the five where those were compared, while another choice of orbitals often changes a share by 10 to 60% of itself."}, "notes": ["Our DFT code projects the states on free atoms' orbitals, made orthogonal by Löwdin's method, and our own script averages over energy, so counts and shares are approximate.", "A shell's centre is the mean energy of the middle 80% of its filled states, over all its element's atoms, and its marks are the means around their 10% and 90% points. Its count includes its share of the bonds, so a formally empty shell has one too.", "Energies are from the valence-band top, and states are counted down to −17 eV. A shell may have gaps between its marks, so its centre is a mean and needn't be a level. Weight in a distant band can pull a mark far out, and the centre too.", "The U lowers the filled states of the shell that it acts on and raises the empty ones, so these figures depend on its size.", "The shares of the highest filled and the lowest empty state are means over any states that are degenerate with them. Those within 0.3 eV can differ, since a flatter band nearby can outweigh that state.", "The rest of the states lies in shells that aren't named, such as most elements' outer s, or in no orbital, as between the atoms. Most metals' empty p shells aren't projected on, so their neighbours' counts and shares take in part of that weight.", "These states are calculated without spin–orbit coupling, which would split Pb 6p and Rb 4p.", "The remaining notes are on the crystal's structure and ground state.", "In our tests on five chlorides and bromides, the gap in r²SCAN with a U was up to 1.5 eV too narrow.", "r²SCAN+U+rVV10 can choose the wrong magnetic order, or give one to a crystal that really has none."], "structure": {"cell": {"a": 6.954, "c": 6.675}, "sites": [["Rb", "1a", 0, 0, 0], ["Pb", "1d", "1/3", "2/3", 0.5], ["Cr", "1f", "2/3", "1/3", 0.5], ["Cl", "6l", 0.3952, 0.0551, 0.7093]], "relaxed_in": "r²SCAN+U+rVV10 (U = 1 eV on Cr)", "starting_structure": "a calculated one from the Alexandria database"}, "values": {"filled_shells": {"Rb 4p": {"electrons_per_atom": 6.0, "centre_eV": -9.03, "lower_mark_eV": -9.1, "upper_mark_eV": -9.0}, "Pb 6s": {"electrons_per_atom": 2.0, "centre_eV": -5.79, "lower_mark_eV": -7.3, "upper_mark_eV": -0.1}, "Pb 6p": {"electrons_per_atom": 1.2, "centre_eV": null, "lower_mark_eV": null, "upper_mark_eV": -1.4}, "Cr 3d": {"electrons_per_atom": 4.4, "centre_eV": -2.3, "lower_mark_eV": -4.6, "upper_mark_eV": -0.6}, "Cl 3p": {"electrons_per_atom": 5.5, "centre_eV": -1.93, "lower_mark_eV": -3.4, "upper_mark_eV": -0.7}}, "shares_within_0.3_eV_of_the_valence_band_top_percent": {"Cl 3p": 72, "Pb 6s": 17, "Cr 3d": 9, "the rest": 2}, "shares_within_0.3_eV_of_the_conduction_band_bottom_percent": {"Cr 3d": 61, "Cl 3p": 30, "Pb 6p": 2, "the rest": 7}, "shares_of_the_highest_filled_state_percent": {"Cl 3p": 72, "Pb 6s": 17, "Cr 3d": 9, "the rest": 1}, "shares_of_the_lowest_empty_state_percent": {"Cr 3d": 61, "Cl 3p": 28, "Pb 6p": 4, "the rest": 8}}, "ground_state": {"method": "r²SCAN+U+rVV10", "program": "our DFT code", "energy_above_hull_meV_per_atom": 75, "magnetic_order": "antiferromagnetic"}, "notes_on_the_results": {"notes": ["Part of Pb 6p lies far down, among the s bands, which pull its lower mark down to −14.3 eV, and can pull its centre too, which comes out at −4.33 eV, so neither is given as a value.", "The highest energy at which Rb 4p holds most of the states is −8.97 eV, and the next band begins 2.10 eV above that."]}, "run_times": {"this_property": ["Our DFT code, r²SCAN+U+rVV10 single point with density of states (18 atoms, 36 k-points, 441-point k-mesh for the density of states, spin-polarised): 3.0 min on 16 vCPUs (Intel Xeon)."]}}